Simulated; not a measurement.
{"formula": "Gd2InSbO7", "space_group": "Imma", "property": "orbital make-up of the electronic states", "method": {"name": "r²SCAN, with Löwdin's projections of the states", "program": "our DFT code", "known_error": "In our tests on 61 crystals, our DFT code and VASP agreed within 0.05 eV on a centre and 1 point on a share nine times in ten, but another choice of orbitals often changes a share by 10 to 60% of itself, and typically moves a centre by 0.1 eV, or by 0.3 for an early metal's d and 0.7 for a metal's p."}, "notes": ["Our DFT code projects the states on free atoms' orbitals, made orthogonal by Löwdin's method, and our own script averages over energy, so counts and shares are approximate.", "A shell's centre is the mean energy of the middle 80% of its filled states, over all its element's atoms, and its marks are the means around their 10% and 90% points. Its count includes its share of the bonds, so a formally empty shell has one too.", "What a shell has below the lowest energy that is counted, as in the 2s bands of N, O and F, is left out, so its count can be short.", "r²SCAN puts Gd's filled 4f states about 3 eV too high, and its empty ones too low.", "Energies are from the valence-band top, and states are counted down to −12 eV, or −17 for In 5s and Sb 5s. A shell may have gaps between its marks, so its centre is a mean and needn't be a level. Weight in a distant band can pull a mark far out, and the centre too.", "The shares of the highest filled and the lowest empty state are means over any states that are degenerate with them. Those within 0.3 eV can differ, since a flatter band nearby can outweigh that state.", "The d shell of Gd is wide enough to take in part of the neighbours' states, so its weight in the filled states can be too high.", "These states are calculated without spin–orbit coupling, which would split Gd 4f, In 5p and Sb 5p.", "The remaining notes are on the crystal's structure and ground state.", "The gap in r²SCAN is typically 20 to 30% too narrow, by our tests.", "r²SCAN can choose the wrong magnetic order, or give one to a crystal that really has none."], "caution": "Some of these results are doubtful; see the notes after them.", "values": {"filled_shells": {"Gd 5d": {"electrons_per_atom": 1.1, "centre_eV": -2.82, "lower_mark_eV": -4.6, "upper_mark_eV": -1.4}, "Gd 4f": {"electrons_per_atom": 7.1, "centre_eV": -2.84, "lower_mark_eV": -3.2, "upper_mark_eV": -2.2}, "In 5s": {"electrons_per_atom": 0.5, "centre_eV": -4.81, "lower_mark_eV": -7.2, "upper_mark_eV": -2.5}, "In 5p": {"electrons_per_atom": 0.7, "centre_eV": -3.23, "lower_mark_eV": -5.1, "upper_mark_eV": -1.5}, "Sb 5s": {"electrons_per_atom": 0.7, "centre_eV": -8.12, "lower_mark_eV": -9.1, "upper_mark_eV": -5.4}, "Sb 5p": {"electrons_per_atom": 1.1, "centre_eV": -4.85, "lower_mark_eV": -6.5, "upper_mark_eV": -2.9}, "O 2p": {"electrons_per_atom": 5.0, "centre_eV": -2.44, "lower_mark_eV": -5.0, "upper_mark_eV": -0.8}}, "shares_within_0.3_eV_of_the_valence_band_top_percent": {"O 2p": 93, "Gd 4f": 1, "Gd 5d": 1, "the rest": 5}, "shares_within_0.3_eV_of_the_conduction_band_bottom_percent": {"O 2p": 22, "Sb 5s": 21, "In 5s": 12, "Gd 5d": 2, "Gd 4f": 1, "the rest": 42}, "shares_of_the_highest_filled_state_percent": {"O 2p": 95, "Gd 5d": 1, "the rest": 4}, "shares_of_the_lowest_empty_state_percent": {"Sb 5s": 20, "O 2p": 18, "In 5s": 12, "Gd 5d": 2, "the rest": 47}}, "structure": {"cell": {"a": 7.346, "b": 7.518, "c": 10.493}, "sites": [["Gd", "4a", 0, 0, 0], ["Gd", "4c", 0.25, 0.25, 0.25], ["In", "4d", 0.25, 0.25, 0.75], ["Sb", "4b", 0, 0, 0.5], ["O", "4e", 0, 0.25, 0.1287], ["O", "4e", 0, 0.25, 0.4345], ["O", "4e", 0, 0.25, 0.8534], ["O", "16j", 0.1991, 0.0251, 0.6247]], "relaxed_in": "r²SCAN", "starting_structure": "a calculated one from the Materials Project"}, "ground_state": {"method": "r²SCAN", "program": "our DFT code", "energy_above_hull_meV_per_atom": 0, "magnetic_order": "ferrimagnetic"}, "notes_on_the_results": {"notes": ["The rest of the states lies in shells that aren't named, such as most elements' outer s, or in no orbital, as between the atoms. At the conduction-band bottom it is so large that the named shells are a poor description. Most metals' empty p shells aren't projected on, so their neighbours' counts and shares take in part of that weight.", "The remaining notes are on the crystal's structure and ground state.", "Its opposed Gd moments are equal, as in an antiferromagnet, and it counts as ferrimagnetic only because no symmetry relates their sites."]}, "run_times": {"this_property": ["Our DFT code, r²SCAN single point with density of states (22 atoms, 4×4×4 k-mesh, 9×9×9 k-mesh for the density of states, spin-polarised): 1.8 min on 16 vCPUs (Intel Xeon)."]}}